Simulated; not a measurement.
{"formula": "Si3N4", "space_group": "P6_3/m", "property": "point defect", "of": {"defect": "As on Si's site"}, "method": {"name": "r²SCAN supercell at one k-point, searched from several starting structures in PBEsol, corrected for its size, and set against HSE06's band edges, with the energies of the states that are stable or nearly so from a larger supercell of 168 atoms", "program": "VASP 6.6.1, with our DFT code for the band edges and the permittivity, and pydefect 0.10.1 for the correction", "known_error": "Twenty donors' levels were 0.15 eV from measured ones on average, but the seven deeper than 0.1 eV were 0.4 off and the worst 1.4; formation energies were 0.5 eV off for Schottky and Frenkel pairs, nearly all in halides, and a like calculation of neutral oxygen vacancies was 0.8 eV off; those tests had no larger supercell."}, "notes": ["N₂ is taken as no richer than at 1000 K and 1 bar, and all else is at 0 K.", "The remaining notes are on the crystal's structure and ground state.", "The gap in r²SCAN is typically 20 to 30% too narrow, by our tests."], "caution": "Some of these results are doubtful; see the notes after them.", "structure": {"cell": {"a": 7.606, "c": 2.906}, "sites": [["Si", "6h", 0.1755, 0.4061, 0.25], ["N", "2c", "1/3", "2/3", 0.25], ["N", "6h", 0.3303, 0.2991, 0.25]], "relaxed_in": "r²SCAN", "starting_structure": "a measured one from the Crystallography Open Database"}, "values": {"host_band_gap_eV": 5.77, "stable_charges": [1, -1, -3], "further_charges_may_be_stable": true, "transition_levels": [{"charges": "+1/-1", "above_valence_band_eV": 3.1, "below_conduction_band_eV": 2.67}, {"charges": "-1/-3", "above_valence_band_eV": 4.95, "below_conduction_band_eV": 0.82}], "formation_energy_with_fermi_level_at_valence_band_top_eV": {"+1": 1.22, "0": 4.78, "-1": 7.42, "-2": 12.43, "-3": 17.32}, "formation_energy_with_fermi_level_in_mid_gap_eV": 4.1, "growth_for_these_energies": {"favours_the_defect": "most", "chemical_potentials_from_elements_at_0_K_eV": {"As": 0.0, "Si": -1.62}, "in_equilibrium_with": ["elemental As", "N₂ gas at 1000 K and 1 bar"]}, "capture_of_a_carrier": {"charge_before": 0, "captures": "electron", "zero_phonon_line_eV": 3.13, "relaxation_energy_eV": 2.16, "mean_phonon_energy_meV": 61, "huang_rhys_factor": null, "classical_barrier_to_nonradiative_capture_eV": 0.11, "emission_peak_if_radiative_eV": 0.97, "emission_width_at_300_K_eV": 0.94}}, "ground_state": {"method": "r²SCAN", "program": "our DFT code", "energy_above_hull_meV_per_atom": 0, "magnetic_order": "none"}, "notes_on_the_results": {"notes": ["Charges from +1 to −3 were calculated, in a supercell of 84 atoms whose images lie 9.6 Å apart. There, at one mean-value k-point, away from Γ, VASP relaxed 22 defect structures with PBEsol, and then, with r²SCAN, the best at each charge that the defect held. A relaxation stops, often at its first step in the second functional, once it is predicted to gain under 4 meV more in the first or 8 meV in the second, and that gain is counted. One that runs out of steps may have up to 50 meV left. The size correction (after Kumagai and Oba) uses a static permittivity of 7.7.", "Aligned by the mean electrostatic potential, HSE06's valence-band top lies 0.68 eV below r²SCAN's, and its conduction-band bottom 0.11 eV above r²SCAN's, whose gap is 4.98 eV with the supercell's settings. Unless it is said below, a deep level stays put while those edges move, so its depth changes by that edge's shift.", "With r²SCAN, VASP also relaxed the states that are stable or nearly so in a larger supercell, of 168 atoms whose images lie 13.2 Å apart, and corrected them likewise. That changed their energies by 0.00 eV at +1, −0.02 eV at 0, +0.03 eV at −1, +0.03 eV at −2 and −0.14 eV at −3. The results include those changes, while the structures, the relaxation that follows a capture and any other state's energy are the first cell's. Counting from the valence-band top, the first cell alone gave (+1/−1) at 3.09 eV; (−1/−2) at 5.01 eV; (−2/−3) at 5.06 eV.", "The level (+1/−1) takes more than one electron at once (negative U), and there the charge 0 lies 0.46 eV higher. The level (−1/−3) takes more than one electron at once, but there the charge −2 lies 0.06 eV higher, so near that a negative U isn't shown.", "At a charge of +1, it has 4 N at 1.79 Å, where Si had 4 N at 1.73 Å. At a charge of −1, it has 3 N at 1.86 to 1.90 Å, where Si had 4 N at 1.73 Å, and lies 1.5 Å off the site. At a charge of −3, it has 2 N at 1.93 to 2.00 Å, where Si had 4 N at 1.73 Å, and lies 1.9 Å off the site.", "At a charge of 0 the defect can capture an electron from the conduction-band bottom, which frees 3.13 eV. The atoms then move, by 12.9 amu^½ Å in mass-weighted distance, and give 2.16 eV to phonons, so the emission peaks at 0.97 eV. Of that relaxation, 0.18 eV is the correction for the cell's size, mostly for the ions' polarisation beyond it. The motion and its forces are only those within the cell. By the forces that set off that motion, the phonons' mean energy is 61 meV, and so the Huang–Rhys factor is 35. That makes the band 0.85 eV wide at half its height in the cold, and 0.94 eV at 300 K. The two states' parabolas cross 0.11 eV up, which is the classical barrier to capture without light. Any error in HSE06's gap passes into these energies. This capture is at the level (0/−1), 2.64 eV above the valence-band top and 3.13 eV below the conduction-band bottom. That isn't among the levels above, since the state at a charge of 0 misses being stable by 0.46 eV where it comes nearest. In that state, with one unpaired electron and 79% of the atoms' spin on one As and two N, it has 4 N at 1.85 to 1.93 Å, where Si had 4 N at 1.73 Å. Stiff modes rule the phonons' mean energy, and far softer ones the atoms' motion, so that Huang–Rhys factor can't be trusted. The electron is taken from its band's edge, though by this method it first traps itself in this crystal, by perhaps 0.28 eV, which would lower the zero-phonon line by as much. In our tests in GaN, this method's emission peaks were 0.15 to 0.9 eV too low.", "The size correction reaches 2.3 eV in the first supercell, so the energy at a charge of −3 is less sure. Only the nearest neighbours are listed, so longer bonds may be left out. HSE06 often makes so wide a gap too narrow, by a few tenths of an eV or, in the widest, by over 2 eV, so levels may lie further from one edge or both than is given, and one just inside the true gap may be missed. The edges' error also passes into the formation energies of charged states, and of those with a shallow or localised carrier."]}, "run_times": {"this_property": ["Our DFT code, r²SCAN single point (14 atoms, 72 k-points): 5 s on 4 vCPUs (AMD EPYC).", "Our DFT code, HSE06 single point with band energies (14 atoms, 63 k-points, bands at 6 k-points): 34 s on 16 vCPUs (AMD EPYC).", "Our DFT code, r²SCAN single point with band energies (14 atoms, 160 k-points, bands at 4 k-points): 6 s on 4 vCPUs (AMD EPYC).", "Our DFT code, r²SCAN DFPT Γ-point phonons, permittivity and Born charges with their ground state (14 atoms, 72 k-points, 72-point k-mesh for the density and further k-points of its own for the field's response): 18 s on 16 vCPUs (AMD EPYC).", "pydefect, finite-size charge corrections, 29 runs: 2 to 3 s each on 4 vCPUs (Intel Xeon), summing to 71 s.", "Its runs, timed or not, include those on the perfect crystal, and any on an element, but not those behind its hull of competing phases."]}}